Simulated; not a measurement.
{"formula": "YbPdPb", "space_group": "P-62m", "property": "electric field gradients and quadrupole couplings", "method": {"name": "r²SCAN", "program": "our DFT code", "known_error": "In our tests on 74 crystals, 83 quadrupole couplings of various elements lay typically 10% from the measured ones, and within 25% four times in five, though small ones can be far off."}, "notes": ["The gradients are for atoms at rest. Vzz is the tensor's principal value of largest size. A coupling is the size of eQVzz/h, for the isotope's tabulated quadrupole moment Q (Stone, IAEA, INDC(NDS)-0833, 2021). A site's number counts its element's sites in the structure's order.", "Spin–orbit coupling is left out, which can move the gradients at and beside Yb and Pb. In our tests it moved some heavy elements' by next to nothing, and Bi's in Bi₂Se₃ by over half.", "We haven't compared a gradient at Pb with measurement, so the known error doesn't cover it.", "The remaining notes are on the crystal's structure and ground state.", "r²SCAN binds trivalent Yb too weakly, by about 0.6 eV for each Yb atom beyond its usual error, and divalent YbCl₂ by 0.4, in our tests against measurement. It also puts Yb's filled 4f levels too high, which narrows the gap of a compound of divalent Yb or closes it."], "caution": "Some of these results are doubtful; see the notes after them.", "structure": {"cell": {"a": 7.887, "c": 3.788}, "sites": [["Yb", "3f", 0.3979, 0, 0], ["Pd", "1a", 0, 0, 0], ["Pd", "2d", "1/3", "2/3", 0.5], ["Pb", "3g", 0.7282, 0, 0.5]], "relaxed_in": "r²SCAN", "starting_structure": "a calculated one from the Materials Project"}, "values": {"sites": {"Yb": {"Vzz_1e21_V_per_m2": null}, "Pd1": {"Vzz_1e21_V_per_m2": 5.56, "asymmetry": 0.0, "Vzz_axis": "along c", "isotope": "105Pd", "quadrupole_coupling_size_MHz": 88.8, "highest_NQR_line_MHz": 26.6}, "Pd2": {"Vzz_1e21_V_per_m2": 13.1, "asymmetry": 0.0, "Vzz_axis": "along c", "isotope": "105Pd", "quadrupole_coupling_size_MHz": 208, "highest_NQR_line_MHz": 62.5}, "Pb": {"Vzz_1e21_V_per_m2": -27.4, "asymmetry": 0.32}}}, "ground_state": {"method": "r²SCAN", "program": "our DFT code", "energy_above_hull_meV_per_atom": 0, "magnetic_order": "none"}, "notes_on_the_results": {"notes": ["In 10²¹ V/m², Vzz comes out as +4.58 (asymmetry 0.35) at Yb. That isn't given as a value, since the f shell may be partly filled, and this calculation can't be relied on for which of its orbitals are filled.", "By Löwdin's projections, Pd1's d orbitals hold 9.33 electrons, and dxy + dx²−y² − (dxz + dyz)/2 − dz² is +0.06, with z along the axis of Vzz; Pd2's d orbitals hold 9.38 electrons, and dxy + dx²−y² − (dxz + dyz)/2 − dz² is −0.03, with z along the axis of Vzz. These counts move charge from anions to cations, so they compare only between sites with like neighbours, and to about 0.03 electron. A positive imbalance makes Vzz more positive, but uneven p orbitals, which aren't counted, often outweigh it.", "The gradient at Pd1 and Pd2 is what is left of large parts that cancel. In our repeats of gradients over 0.3 × 10²¹ V/m² that passed our other checks, our DFT code's and VASP's sizes differed by over a quarter at 3 of 36 sites of Pd and 12 of 55 of Pt.", "At Pb, a coarser mesh of k-points may change the gradient by up to a quarter, or by 0.04 × 10²¹ V/m² where it is small.", "The remaining notes are on the crystal's structure and ground state.", "Learned potentials relaxed some other structures of this formula and put them higher, and DFT didn't calculate them, so one may still be lower.", "Spin–orbit coupling takes the ground state's density of states at the Fermi level from 1.00 to 2.64 per eV per atom. So large a change may come from a sharp peak, and is then unreliable."]}, "run_times": {"this_property": ["Our DFT code, r²SCAN single point with electric field gradients (9 atoms, 2,662 k-points): 54 s on 16 vCPUs (AMD EPYC).", "Our DFT code, r²SCAN single point with electric field gradients (9 atoms, 1,088 k-points): 87 s on 4 vCPUs (AMD EPYC).", "Our DFT code, r²SCAN single point (9 atoms, 637 k-points): 79 s on 4 vCPUs (AMD EPYC).", "Together these used 25 vCPU-minutes."]}}